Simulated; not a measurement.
{"formula": "Li5NCl2", "space_group": "R-3m", "property": "refractive index and optical absorption", "method": {"name": "r²SCAN by independent particles, moved to HSE06's gap, without excitons, local fields, phonons or spin–orbit coupling", "program": "dft", "known_error": "In our tests on 54 crystals with direct gaps over 1.2 eV, it missed the refractive index measured below the gap by 3% on average, while Abbe numbers were about a quarter too high, and absorption near the edge was often only half the measured."}, "notes": ["The onsets share the error of HSE06's gap. In our tests on 150 semiconductors to which it gave 1 to 4 eV, HSE06 missed the measured gap by 0.3 eV on average, and was up to about 1 eV too narrow in ionic ones.", "The remaining notes are on the crystal's structure and ground state.", "The gap in r²SCAN is typically 20 to 30% too narrow, by our tests."], "values": {"refractive_index_at_long_wavelengths": 1.84, "electronic_permittivity": 3.39, "refractive_index_at_589_nm": 1.9, "refractive_index_at_589_nm_by_polarisation": {"across c": 1.89, "along c": 1.91}, "birefringence_at_long_wavelengths": 0.026, "birefringence_at_589_nm": 0.02, "abbe_number": 18, "onset_of_direct_absorption_at_1_per_μm_eV": 3.27, "onset_above_band_gap_eV": 0.14, "onset_of_direct_absorption_at_10_per_μm_eV": 4.13, "direct_absorption_at_589_nm_per_μm": 0, "efficiency_of_an_ideal_solar_cell_0.5_μm_thick_by_direct_absorption_percent": 2.2}, "structure": {"cell": {"a": 3.623, "c": 28.568}, "sites": [["Li", "3a", 0, 0, 0], ["Li", "6c", 0, 0, 0.1741], ["Li", "6c", 0, 0, 0.4333], ["N", "3b", 0, 0, 0.5], ["Cl", "6c", 0, 0, 0.2817]], "relaxed_in": "r²SCAN", "starting_structure": "a calculated one from the Materials Project"}, "ground_state": {"method": "r²SCAN", "program": "dft", "energy_above_hull_meV_per_atom": 0, "magnetic_order": "none"}, "notes_on_the_results": {"notes": ["Every transition is moved up by 0.53 eV, which makes the least direct gap 3.20 eV, as in HSE06. The band gap in HSE06 is 3.13 eV, and without phonons nothing is absorbed between the two.", "The transition across r²SCAN's least direct gap, at Γ, is allowed: its Kane energy 2|p|²/m is 1.34 eV, as a mean over polarisations (2.0 across c and 0.00 along c). That is summed over the 2 transitions within about 0.03 eV of the lowest.", "Some polarisation reaches 1 per μm at 3.23 eV, and at 4.30 eV all of them do, a spread of 1.07 eV. By axis, it is first reached at 3.23 eV across c and 4.30 eV along c.", "Up to 10 eV, the mean ε₂, smoothed, has peaks of 3.6 at 5.7 eV and 3.7 at 9.2 eV.", "Sunlight (AM1.5G) offers 1.3 mA/cm² above the band gap of 3.13 eV, of which a film 500 nm thick on a mirror, with no reflection at its front, absorbs 0.8 by direct transitions. With only the radiative loss of a perfect absorber with that gap, a film's efficiency would be 2.2%."]}, "run_times": {"this_property": ["HSE06 single point with band energies (8 atoms, 100 k-points, bands at 2 k-points): 6 s on 16 vCPUs (AMD EPYC).", "r²SCAN single point with independent-particle optics, 2 runs (8 atoms, 169 k-points): 5 s (1 k-point for the optics, 14 empty bands) and 53 s (25 empty bands) on 4 vCPUs (AMD EPYC).", "Together these used 5.5 vCPU-minutes."]}}